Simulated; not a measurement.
{"material": "amorphous Hf₇₄Si₁₈Mg₈ oxide", "nominal_atomic_percent": {"Hf": 25.34, "Mg": 2.74, "O": 65.75, "Si": 6.16}, "how_its_cells_were_made": "The learned potential PET-MAD-S 1.6 cooled 6 melts of about 99 atoms (starting temperature 4100 to 4500 K) at 90 to 99 K/ps, with its pressure corrected to DFT's, to 45% of their starting temperature, and then to 300 K in a few ps. VASP, in r²SCAN+rVV10 without spin, then relaxed each glass's atoms and volume at 0 K. Springs kept the hot anions from pairing. So fast a quench leaves more disorder than a real glass has, and the composition may really crystallise or unmix.", "cell": "Number 1 of 6. One cell's values scatter about the glass's.", "atoms_in_the_cell": {"Hf": 25, "Mg": 3, "O": 65, "Si": 6}, "structure": {"method": "A learned potential's quench, last relaxed in r²SCAN+rVV10 by our DFT code.", "cubic_cell_side_angstrom": 10.783, "positions_angstrom": {"Hf": [[5.8, 6.02, 6.97], [7.88, 9.76, 4.32], [1.34, 8.69, 7.45], [2.75, 4.73, 1.75], [1.87, 2.93, 10.08], [1.17, 1.73, 7.05], [9.26, 4.37, 6.62], [9.96, 1.18, 10.44], [2.5, 0.75, 1.61], [7.98, 5.36, 3.85], [5.94, 9.71, 7.08], [6.44, 1.17, 9.38], [0.56, 6.4, 10.6], [8.85, 9.14, 8.42], [0.98, 4.14, 4.62], [6.94, 2.54, 5.49], [5.4, 4.43, 9.93], [0.71, 10.45, 4.72], [9.86, 4.03, 1.49], [10.67, 7.26, 3.17], [4.0, 0.22, 4.65], [4.31, 2.45, 7.06], [4.43, 4.33, 4.49], [2.82, 7.52, 4.74], [2.37, 5.11, 7.64]], "Mg": [[9.53, 1.82, 3.95], [0.78, 9.32, 10.66], [9.13, 7.31, 5.96]], "O": [[1.61, 6.04, 3.77], [8.23, 7.62, 9.44], [9.8, 10.53, 3.79], [8.97, 7.94, 4.09], [4.44, 0.21, 2.54], [9.98, 10.02, 9.73], [2.65, 6.77, 0.73], [7.2, 10.2, 8.58], [5.13, 2.68, 8.9], [6.74, 6.68, 3.01], [2.99, 8.35, 2.89], [2.19, 0.37, 3.59], [0.21, 7.88, 1.27], [0.6, 1.58, 8.96], [2.96, 1.07, 6.33], [8.67, 3.5, 4.76], [3.02, 9.32, 5.66], [6.45, 1.79, 2.43], [0.74, 0.24, 0.93], [5.41, 7.86, 7.4], [7.85, 4.1, 2.07], [4.42, 5.55, 2.66], [7.83, 9.05, 6.38], [3.13, 1.07, 10.37], [0.87, 5.05, 1.29], [5.89, 1.13, 7.03], [7.94, 3.05, 7.15], [5.44, 4.0, 6.41], [4.78, 2.12, 4.88], [2.82, 4.07, 5.92], [3.11, 9.46, 0.4], [2.23, 2.64, 1.35], [5.69, 9.97, 5.05], [0.42, 1.81, 5.16], [4.25, 5.36, 8.31], [10.76, 3.03, 10.77], [6.95, 5.41, 8.81], [2.06, 6.89, 6.71], [5.99, 0.27, 0.34], [9.53, 5.77, 2.56], [6.97, 9.98, 2.59], [7.89, 0.93, 4.83], [9.4, 5.78, 8.0], [2.13, 9.93, 8.86], [7.62, 5.9, 5.92], [0.84, 8.41, 4.66], [0.45, 3.8, 6.75], [2.74, 3.73, 3.51], [5.01, 7.85, 1.35], [8.85, 1.99, 1.36], [6.35, 4.08, 4.1], [10.22, 8.3, 7.2], [6.03, 5.61, 0.59], [0.97, 7.77, 9.28], [6.6, 2.95, 0.05], [8.36, 1.55, 9.45], [10.72, 3.3, 3.12], [4.42, 6.25, 5.33], [0.61, 10.54, 6.72], [1.41, 4.91, 9.38], [10.15, 5.61, 5.1], [4.71, 10.38, 8.81], [3.6, 4.16, 10.78], [9.37, 5.52, 10.55], [2.61, 2.95, 8.15]], "Si": [[5.98, 0.27, 1.94], [8.43, 6.02, 9.28], [5.64, 6.44, 1.9], [3.42, 8.07, 1.34], [3.4, 10.38, 9.71], [7.35, 2.69, 1.46]]}}, "density": {"method": "The volume that VASP's r²SCAN+rVV10 gave after the learned potential's quench.", "known_error": "It was 4% from the measured density (root mean square) in 45 oxide glasses and dense films.", "g_per_cm3": 7.61}, "thermal_conductivity": {"method": "Calculated by the harmonic theory of Allen and Feldman, in r²SCAN+rVV10 without spin, by our plane-wave PAW DFT code. That relaxed the cell's atoms again at its volume, to 0.003 eV/Å, and found its force constants by perturbation theory, at 500 eV and Γ. They were interpolated to 4×4×4 wavevectors, with the long-ranged forces of the Born charges. A mode's diffusivity sums its couplings to the others by the heat flux, and we gave that sum's delta function a Gaussian's standard deviation of 1.2 meV, which is four spacings of the lower half of the modes. The modes have Bose–Einstein statistics, and the structure is frozen at every temperature. Anharmonicity, the long free paths of sound waves, any electrons' heat and a film's interfaces are left out.", "known_error": "It usually reads low, and it failed its check on films. For about 55 bulk oxide glasses at room temperature, it gave a median 0.8 of the measured value, and 0.65 to 1.1 for eight in ten. About a quarter of those were measured as diffusivities, which we multiplied by our own heat capacities. For 19 oxide and nitride films the median was 0.8 too, but that range was 0.5 to 1.6, and it predicted the changes between one laboratory's films no better than assuming none. In–Zn and In–Ga–Zn oxides read 0.45 to 0.75, and no oxide of Hf or Zr could be checked. Other temperatures are nearly unchecked, and the cold values can be much lower still, as Si₃N₄'s was at 100 K.", "at_300_k_w_per_m_k": 0.714, "along_x_y_and_z_at_300_k_w_per_m_k": [0.701, 0.723, 0.718], "by_temperature_w_per_m_k": {"100 K": 0.355, "150 K": 0.488, "200 K": 0.587, "250 K": 0.661, "300 K": 0.714, "400 K": 0.782, "500 K": 0.822, "600 K": 0.846}}, "dielectric_response": {"method": "Perturbation theory in r²SCAN+rVV10 by our DFT code, on a shifted 2×2×2 mesh, with the ions' part from the harmonic modes at Γ. One soft mode can dominate that part in a cell.", "known_error": "These weren't themselves checked against measurements. In 356 oxide cells both constants were a median 2% above those of a method in VASP, whose static constant erred by about 25% against measured oxides. That one was 1.6 to 1.8 times too high for five of nine films with much La or Zr, and only 0.4 to 0.6 of the four highest measured constants, those of Nb₂O₅, SrTa₂O₆, LaLuO₃ and a bismuth borate.", "electronic_dielectric_constant": 3.79, "static_dielectric_constant": 15.0, "mean_born_charges_e": {"Hf": 4.85, "Mg": 2.11, "O": -2.29, "Si": 3.6}}, "run_times": ["r²SCAN+rVV10 relaxation, perturbation theory with a field and Allen–Feldman sums in our DFT code (99 atoms): 694 s on 16 vCPUs (AMD EPYC)."]}